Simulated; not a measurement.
{"formula": "C12H9BrCl2N2O4", "space_group": "P-1", "property": "relaxed structure and formation energy", "method": {"name": "r²SCAN+rVV10", "program": "dft", "known_error": "On molecular and organic crystals with hydrogen in our tests, none with a Hubbard U, it put 14 formation energies 0.1 eV per atom below their measured enthalpies, and made volumes 5% too small, on average. Its competing phases and elements may have used any of our builds. Put on one zero, their energies agreed within 0.13 meV per atom in nine of ten, but about one magnetic run in fifty ended in another state."}, "notes": ["The hull is built from a list of measured and predicted phases of these elements, in the same method. Most of those were relaxed by a learned potential and then loosely by DFT, which in a few left the potential's cell as it was.", "The formation energy leaves out zero-point energy, which matters with so much hydrogen, and in our tests those of compounds rich in N–H bonds lay 0.06 to 0.19 eV per atom below their measured enthalpies.", "The cohesive energy is relative to free atoms, and not to free molecules.", "An organic compound can lie far above the hull and still keep, since its bonds change only over high barriers.", "The groups are judged by their atoms' distances, and leave out bonds to metals.", "A label such as C1 counts that element's sites, in the structure's order.", "The formation energy is relative to graphite, H₂ molecules, O₂ molecules, N₂ molecules, solid Br₂ and Cl₂ molecules.", "Our list of phases has no other structure of this formula, so none was compared.", "In a crystal of molecules, the gap in r²SCAN+rVV10 was typically 35 to 45% narrower than by G₀W₀ in our tests."], "structure": {"cell": {"a": 7.483, "b": 8.945, "c": 11.951, "alpha": 76.07, "beta": 77.04, "gamma": 66.21}, "sites": [["C", "2i", 0.026, 0.1621, 0.0937], ["C", "2i", 0.051, 0.0575, 0.8036], ["C", "2i", 0.0512, 0.2199, 0.7443], ["C", "2i", 0.0962, 0.9882, 0.1203], ["C", "2i", 0.1049, 0.4935, 0.2588], ["C", "2i", 0.1639, 0.7809, 0.8477], ["C", "2i", 0.308, 0.1063, 0.3665], ["C", "2i", 0.3359, 0.773, 0.5544], ["C", "2i", 0.34, 0.6644, 0.3938], ["C", "2i", 0.391, 0.8957, 0.7108], ["C", "2i", 0.4476, 0.827, 0.6097], ["C", "2i", 0.4552, 0.0635, 0.2731], ["H", "2i", 0.021, 0.5248, 0.7589], ["H", "2i", 0.1025, 0.4727, 0.3526], ["H", "2i", 0.1642, 0.0974, 0.3875], ["H", "2i", 0.2422, 0.4115, 0.2173], ["H", "2i", 0.2336, 0.7799, 0.3547], ["H", "2i", 0.2637, 0.5848, 0.4474], ["H", "2i", 0.2952, 0.2042, 0.5144], ["H", "2i", 0.4502, 0.6023, 0.3268], ["H", "2i", 0.4534, 0.008, 0.2029], ["O", "2i", 0.0973, 0.6587, 0.2079], ["O", "2i", 0.1697, 0.2454, 0.661], ["O", "2i", 0.1629, 0.7915, 0.5859], ["O", "2i", 0.4463, 0.701, 0.4628], ["N", "2i", 0.2105, 0.912, 0.7847], ["N", "2i", 0.3676, 0.1729, 0.4352], ["Br", "2i", 0.3479, 0.8554, 0.0608], ["Cl", "2i", 0.1453, 0.2828, 0.0055], ["Cl", "2i", 0.3279, 0.5834, 0.8556]], "relaxed_in": "r²SCAN+rVV10", "before_relaxation": {"source": "a measured one from the Crystallography Open Database", "space_group": "P-1", "cell": {"a": 7.586, "b": 9.068, "c": 12.284, "alpha": 77.01, "beta": 75.97, "gamma": 65.53}, "sites": [["C", "2i", 0.022, 0.1632, 0.0926], ["C", "2i", 0.0512, 0.05, 0.8056], ["C", "2i", 0.0505, 0.2098, 0.746], ["C", "2i", 0.0939, 0.9922, 0.1189], ["C", "2i", 0.1067, 0.5054, 0.2542], ["C", "2i", 0.166, 0.7782, 0.8489], ["C", "2i", 0.3073, 0.1181, 0.3632], ["C", "2i", 0.3347, 0.7802, 0.5541], ["C", "2i", 0.3428, 0.6757, 0.3933], ["C", "2i", 0.3929, 0.8881, 0.7121], ["C", "2i", 0.4463, 0.8283, 0.6105], ["C", "2i", 0.452, 0.0792, 0.27], ["H", "2i", 0.0146, 0.5063, 0.7488], ["H", "2i", 0.1247, 0.4857, 0.3333], ["H", "2i", 0.1845, 0.1071, 0.3759], ["H", "2i", 0.2186, 0.4259, 0.2117], ["H", "2i", 0.2355, 0.7756, 0.3685], ["H", "2i", 0.2889, 0.5953, 0.4383], ["H", "2i", 0.3002, 0.2084, 0.4987], ["H", "2i", 0.4348, 0.6302, 0.3268], ["H", "2i", 0.4477, 0.0383, 0.2063], ["O", "2i", 0.0943, 0.6691, 0.2047], ["O", "2i", 0.1642, 0.2306, 0.6626], ["O", "2i", 0.1656, 0.7974, 0.5864], ["O", "2i", 0.4443, 0.714, 0.4613], ["N", "2i", 0.2117, 0.9056, 0.7864], ["N", "2i", 0.3688, 0.1748, 0.434], ["Br", "2i", 0.3461, 0.8581, 0.0601], ["Cl", "2i", 0.1422, 0.2805, 0.0043], ["Cl", "2i", 0.3304, 0.5818, 0.8532]]}}, "values": {"formation_energy_eV_per_atom": -0.257, "energy_above_hull_meV_per_atom": 327, "cohesive_energy_eV_per_atom": 4.88, "band_gap_eV": 3.32, "gap_is_direct": true, "least_direct_gap_eV": 3.32, "density_g_per_cm3": 1.87, "volume_Å3_per_atom": 11.72, "magnetic_order": "none", "covalent_groups_of_non_metals_per_formula_unit": {"C12H9BrCl2N2O4": 1}, "dimensions_of_bonding": 0, "is_polar": false, "nearest_neighbours_Å": {"H–N": 1.02, "C–H": 1.08, "C–O": 1.22, "C–N": 1.36, "C–C": 1.38, "C–Cl": 1.69, "C–Br": 1.86}, "neighbours": {"C1": "2 C at 1.38 and 1.40 Å (107° apart) and 1 Cl at 1.70 Å", "C2, C10 and C11": "1 N at 1.37 to 1.41 Å and 2 C at 1.39 to 1.45 Å", "C3 and C8": "2 O at 1.22 to 1.34 Å and 1 C at 1.45 Å", "C4": "2 C at 1.39 and 1.40 Å (108° apart) and 1 Br at 1.86 Å", "C5 and C9": "3 H at 1.09 Å and 1 O at 1.43 to 1.44 Å", "C6": "1 N at 1.36 Å, 1 C at 1.38 Å (N–C–C 109°) and 1 Cl at 1.69 Å", "C7": "1 H at 1.08 Å, 1 N at 1.36 Å and 1 C at 1.39 Å (N–C–C 109°)", "C12": "1 H at 1.08 Å and 2 C at 1.39 and 1.40 Å (C–C–C 106°)", "H1, H2, H3, H4, H5, H6, H8 and H9": "1 C at 1.08 to 1.09 Å", "H7": "1 N at 1.02 Å, facing 1 O at 1.84 Å (N–H···O 176°)", "O1 and O4": "2 C at 1.34 to 1.44 Å (115° apart)", "O2 and O3": "1 C at 1.22 Å", "N1": "3 C (1 at 1.36, 1 at 1.39 and 1 at 1.41 Å)", "N2": "1 H at 1.02 Å and 2 C at 1.36 and 1.37 Å (C–N–C 110°)", "Br": "1 C at 1.86 Å", "Cl1 and Cl2": "1 C at 1.69 to 1.70 Å"}, "lowest_mixture_of_other_formulas": [{"formula": "C", "share_of_atoms": 0.339}, {"formula": "NH4Cl", "space_group": "P-43m", "share_of_atoms": 0.333, "formation_energy_eV_per_atom": -0.706, "structure_is_from": "the Materials Project"}, {"formula": "CO2", "space_group": "Pa-3", "share_of_atoms": 0.183, "formation_energy_eV_per_atom": -1.384, "structure_is_from": "the Materials Project"}, {"formula": "NH4Br3", "space_group": "Pnma", "share_of_atoms": 0.089, "formation_energy_eV_per_atom": -0.467, "structure_is_by_analogy": true}, {"formula": "(H3O)Cl", "space_group": "R3m", "share_of_atoms": 0.056, "formation_energy_eV_per_atom": -0.969, "structure_is_from": "the Materials Project"}], "energy_above_that_mixture_meV_per_atom": 327}, "measured": ["Measured at 173 K: a = 7.586 Å, b = 9.068 Å, c = 12.284 Å, α = 77.01°, β = 75.97° and γ = 65.53° (Chem.Commun., 2013; COD 7108751). The relaxed volume is 4.8% smaller. In the measured cell, the relaxed fractional coordinates put every atom but H within 0.16 Å of its measured place, and every H within 0.29 Å. A measured place of H is often rough, above all where it was found with X-rays, which hardly see H and put it too near the atom that it is bonded to."], "notes_on_the_results": {"notes": ["DFT reaches this structure both by itself and after a learned potential has taken the relaxation's first steps. No distortion of lower symmetry was looked for, except any that an order of spins or orbitals brings, so the crystal may be unstable against one.", "The strongest bonds, judged by their lengths, form separate C₁₂H₉O₄N₂BrCl₂ groups, and the shortest contact between those is H–O at 1.84 Å. Between atoms other than H it is O–N at 2.86 Å.", "No moments survive from a start with parallel spins.", "The band gap is direct, at the zone-boundary point k = (0.5, 0.5, 0). The conduction bands are as low at a point near k = (0.37, 0.56, 0.07), to within 0.01 eV. Here k is in the reciprocal axes of the conventional cell."]}, "run_times": {"relaxation_and_ground_state": ["The learned potential PET-MAD, first guess at the structure, which DFT may not use (60 atoms): 53 s on 4 vCPUs (AMD EPYC).", "r²SCAN+rVV10 single point, 2 runs (60 atoms, spin-polarised): 30 s (12 k-points) and 36 s (18 k-points) on 16 vCPUs (Intel Xeon).", "r²SCAN+rVV10 relaxation, 4 runs (60 atoms): from 28 s (12 k-points, 7 steps) to 53 s (60 k-points, 2 steps) on 16 vCPUs (Intel Xeon), summing to 3.0 min.", "r²SCAN+rVV10 single point with band energies, 2 runs (60 atoms, 18 k-points): 23 s (bands at 33 k-points) and 40 s (bands at 96 k-points) on 16 vCPUs (Intel Xeon).", "Together these used 86 vCPU-minutes."]}}